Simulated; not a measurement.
{"film": "Ir", "face": "Ir(111)", "precursor": "IrF6", "co_reactants": ["NH3", "H2"], "about": "A calculated cycle of thermal atomic layer deposition (ALD), in growth on one face of the film itself, so it says nothing of nucleation on another material. Its values are calculated, and use a measurement only where they say so. The precursor and the process may never have been tried, and volatility wasn't calculated. * marks an adsorbed species, (g) a gas and (s) a solid. Formulas show which atoms are joined, and no multiple bonds.", "caveat": "In rev-vdW-DF2's tests of this slab with Cl, CO and an adatom, a finer k-mesh than the energies' moved an energy of adsorption by up to 0.02 eV (1.0%), a wider cell (where the site was the same) by 0.05 eV (2.3%), and more held layers by 0.06 eV (2.9%), where the percentages are of those energies' mean size.", "series": ["Thermal ALD on Ir(111) with NH3 and then H2, in which the metal's precursor changes", "Thermal ALD on Ir(111) from IrF6, in which the co-reactant changes", "Thermal ALD from IrF6 and NH3 and then H2, in which the film or its face changes"], "conditions": "IrF6 at 10 Pa for 2 s, then NH3 at 100 Pa for 10 s, then H2 at 100 Pa for 10 s, each followed by 5 s in vacuum.", "method": {"slab": "The slab was cut from the crystal at rev-vdW-DF2's lattice (a = 3.859 Å), and is 11.1 Å thick, with its lowest 67% of atoms held.", "dft": "Plane-wave PAW DFT in our DFT code. Each adsorbed fragment and each step was calculated alone on a slab about 11 to 14 Å wide. Learned potentials proposed poses and paths, and rev-vdW-DF2 gave the structures and the adsorbates' harmonic vibrations. r²SCAN+rVV10, optB88-vdW and RPBE are single points on those. optB88-vdW is close kin to rev-vdW-DF2, so their agreement shows little. RPBE has no dispersion, and can leave a molecule unbound on those structures, which acts as a false barrier to its landing, so its kinetics means little for bulky precursors.", "network": "The steps were listed by rule: the loss of each ligand, the scissions of small fragments, chosen transfers of H and of ligands, and the ways to volatile products. A step outside that list may be faster. A metal complex or silane that any of our cycles doses is taken only in the pose in which it lands, even where a step makes it on the face. Some have a form that is lower by 0.2 to about 2 eV, so such a step can be far too slow.", "rates": "Harmonic transition-state theory, on the adsorbates' own modes less a saddle's lowest, with those under 50 cm⁻¹ raised to that, and ideal gases with their full entropy. There's no tunnelling, and equivalent paths count once. Diffusion and a molecule's landing in its adsorbed state are assumed to have no barrier. An atom joins or leaves a solid, with no barrier, as a bare adatom. On a flat face a lone one usually lies well above the solid, so the last ligand may leave more easily at a real step or island. A metal atom can also do so with one of the face's O, as at a kink, and in a further run with one halogen. Either can give etching, which may or may not be real. Where DFT's layers of a compound film's own elements, or of Al or Zn, gather into islands, atoms also pass straight between those and the solids, which can speed etching as well as growth, though a step's values are a lone adatom's. Other atoms first have to leave theirs.", "simulation": "Our own mean-field rate equations, with 15 sites a nm² and nothing fitted to measurements, ran from the clean face for up to 100 cycles. Residues can go on building up for thousands, so even a growth that isn't marked as still changing may later fall, or stop. By-products never return, one with a metal, Si or B but no C or H leaves no faster than its vapour pressure in that functional allows (where it isn't also a reactant, and the calculated solids and 100 Pa of O2 can make it up; RPBE's is often many powers of ten above the others', and can give false etching), and the face keeps its structure. In a cycle, residues stay on top and block the face, and a solid that their chemical potentials favour is only noted. The precursor was also run by itself, on the steps that all its cycles on this face share, and once more with its metal's carbides, nitrides, oxides and phosphides free to grow and one atomic layer of the film within reach. Any carbon of its own can also become graphite, with no barrier, in a third such run, and in no other. In those three its own O, and its N except on a nitride, are crowded as its other fragments are. No other solid has a surface of its own, so the model can miss the growth of an oxide that ends a real window. The cycles ended sooner only where they repeated exactly, or were very slow to integrate. Any others are marked as still changing if their deposit varied by over 5% plus 0.005 atoms a nm² in the last 30, unless they swing. A swing's mean can depend on the time steps. Bare foreign adatoms that are under 1e-20 a site name no solid, unless the face also holds islands of them, or bare carbon chains.", "crowding": "A fragment's binding weakens as in DFT's layers of it, or of one with the same two or more atoms other than H, and steeply beyond the densest, which a small cell can make too sharp for a large ligand. Any other, and NH3, is raised by the layer's spreading pressure times its van der Waals footprint, and if it's volatile by at most its binding. Any attraction in DFT's layers is left out, unless single atoms gather into islands. A gas with a calculated vapour pressure counts as volatile above 1e-4 Pa, a sharp switch that can itself start or stop the growth. Only this cycle's own layers lend their curves, so another cycle on this face may crowd the same fragment differently. A molecule that may lie on top of the layer takes almost no room, so one that evaporates slowly can pile up past a layer. A metal complex's saddle is raised as its reactants are, and any other by the mean of its two sides. There are no hydrogen bonds between unlike species, so NH3 and H2O are hindered too much. In 5678 of our rev-vdW-DF2 calculations of a fragment or a saddle in a layer of another, made after this rule was chosen, the mean rise was 0.52 eV, and 0.80 eV by this rule, whose mean error was 0.50 eV (77% of the rises' mean size). 40% of those layers were of O, CO, Cl or F, and 75% on pure metals. A full layer can jam, since a step's products need their whole size in it, which can give a false lack of growth. Growth can be very sensitive to those sizes: making one residue 7% smaller cut one cycle's a hundredfold, and giving fragments that differ only in H their own sizes, in place of one, moved some onsets by over 200 K, in several functionals alike. The model also assumes that H crowds only H, that bare metal atoms crowd only each other, that a co-reactant's own O, N, halogen, Si, B, Al or Zn species crowd only each other (but for O beside a halide or oxide precursor), and that all the rest crowd each other. In DFT's layers those groups do crowd each other. The assumption stands in for a real layer's defects and for reactions on top of it, so the groups' amounts can add up to more than a real face holds. One further run has a single group."}, "checks_against_measurements": ["This model missed our pass mark against published processes (70% of each outcome right, and temperatures within 50 K, better than guessing their median and 75% in order). So did an earlier version, whose cases guided its changes. It ran at its own doses, on flat faces, and is fitted to no case, but wasn't built blind to any. Growth counted, self-limited or not, at any temperature that the paper tried, unless one foreign solid stayed favoured. The figures are rev-vdW-DF2's. Its new cases are too few for a pass. Of 6 processes that grew the metal, it grew it in 3, but all of those are just old cases with one more dose. In 6 that grew an oxide or a nitride, it grew no metal, but nothing else either. For 7 precursors, its temperatures of decomposition were a mean 219 K from the published ones (42% of the absolute temperature; +162 K with its sign), or 120 K (23%; +40 K) if their carbon can become graphite, against 85 K for guessing their median. Many of the published ones are only upper bounds, and one is disputed. On the old cases, which are no test of the changes, it grew the metal in 19 of the 24 that did (RPBE in 4, and rev-vdW-DF2 in 2 if every adsorbate crowds every other), and wrongly in 3 of the 11 that didn't. It was off by 78 K (16%; +58 K) in 18 lowest reported temperatures of growth, against 47 K for guessing, and by 267 K (50%; +255 K) in 8 of decomposition, or 126 K (24%; +37 K) with graphite, against 86 K. Temperatures outside 50 to 650 °C count as those ends, and without graphite 9 of the 15 precursors didn't decompose below 650 °C. Most of the processes that grew the metal burn the ligands of Ru, Rh or Ir, and none confirms the model's growth from a chloride, or of a silicide or an aluminide.", "Against the tabulated enthalpies of 26 whole reactions of 12 precursors (halides, carbonyls and RuO₄), for each molecule of precursor, the mean absolute error was 1.57 eV (47% of the mean size) in rev-vdW-DF2, 1.59 (47%) in r²SCAN+rVV10, 1.94 (57%) in optB88-vdW and 1.76 (52%) in RPBE. Every one was too far uphill in every method, so the methods' spread doesn't show this error. VASP repeated three of them in all but RPBE, and was a further 0.05 to 0.36 eV uphill (2% to 13% of the error). In rev-vdW-DF2, 93 differences between them of over 0.3 eV (5.1 on average) were 15% off, and 95% had the right sign. So rev-vdW-DF2 missed our pass mark (0.5 eV and 15%). For 3 that burn two precursors' ligands, the mean absolute error was 5.53 eV (8.9% of the mean size) in rev-vdW-DF2, 4.46 (7.1%) in r²SCAN+rVV10, 5.67 (9.1%) in optB88-vdW and 4.88 (7.8%) in RPBE. So rev-vdW-DF2 missed our pass mark (the same).", "Against 15 barriers of small molecules on Ru, Rh, Ir and NiAl, derived from measurements (three are those of functionals that match molecular beams, one of them RPBE), the mean absolute error was 0.41 eV (46% of the mean size) in rev-vdW-DF2, 0.50 (55%) in r²SCAN+rVV10, 0.35 (39%) in optB88-vdW and 0.16 (18%) in RPBE. On average rev-vdW-DF2 put the 7 from the gas 0.56 eV (77%) too low, the 5 splittings on the surface 0.29 eV (31%) too low and the 3 recombinations 0.28 eV (22%) too high. In rev-vdW-DF2, 29 differences between them of over 0.2 eV (0.87 on average) were 58% off, and 86% had the right sign. So rev-vdW-DF2 missed our pass mark (0.2 eV and 25%, with differences under 50% off and 85% right in sign). RPBE met it. Trends between faces are barely tested. No measured case had a halogen, a precursor or a large ligand, or was on Mo or a silicide.", "Against 9 binding energies of H, O and small molecules on Ru, Rh and Ir, derived from measurements, the mean absolute error was 0.33 eV (29% of the mean size) in rev-vdW-DF2, 0.49 (43%) in r²SCAN+rVV10, 0.33 (29%) in optB88-vdW and 0.29 (25%) in RPBE. In rev-vdW-DF2, all of them were too strong. RPBE's error is mostly that of NH₃ and two alkanes, which it binds too weakly or not at all. In rev-vdW-DF2, 7 differences between them of over 0.2 eV (0.61 on average) were 25% off, and 100% had the right sign. So rev-vdW-DF2 missed our pass mark (0.2 eV and 25%, with differences under 50% off and 85% right in sign). Trends between faces are barely tested. No measured case had a halogen, a precursor or a large ligand, or was on Mo or a compound."], "this_network": {"fragments": 22, "steps": {"with a saddle": 30, "with no saddle on their lowest proposed path": 1, "dropped, since a fragment of theirs falls apart by itself": 1}, "layers": 6}, "how_steps_are_given": "Each functional's list is the reaction energy and the barrier (electronic, in eV), and log10 of the rate constant per second at 200, 300 and 400 °C. All are for the bare face, and count from reactants that lie apart, so crowding changes them. A rate is the constant times each reactant's coverage, and a landing's is for one site at its dose's pressure. The bonds and the prefactor are rev-vdW-DF2's, and the prefactor goes with the electronic barrier at 300 °C. The lists of fastest steps rank only scissions, chosen transfers and desorption, and not additions or most other reverse steps, which may be faster.", "cycle": {"simulation": "rev-vdW-DF2's at 500 °C", "outcome": "self-limited growth", "its last cycle's balance for each Ir atom, to two figures, without traces but with side reactions, which an endless supply of gas can make huge": "32 IrF6(g) + 800 NH3(g) → Ir(s) + 0.048 IrF5(g) + 31 IrF4(g) + 1200 H2(g) + 400 N2(g) + 68 HF(g)", "route": "One closed route along that cycle's net flows, for one unit of Ir. Others run beside it, so its net reaction needn't be the balance. On balance this route takes up no H2.", "net": {"reaction": "IrF6(g) + 2 NH3(g) → Ir(s) + N2(g) + 6 HF(g)", "electronic energy, and free energy at 200, 300 and 400 °C with each gas at 1 bar, in eV": {"rev-vdW-DF2": [-4.3, -7.21, -7.77, -8.32], "r²SCAN+rVV10": [-3.91, -6.82, -7.38, -7.93], "optB88-vdW": [-4.04, -6.95, -7.51, -8.07], "RPBE": [-4.35, -7.26, -7.82, -8.37]}, "agreement": "The functionals agree on the sign at 300 °C, where they differ by up to 0.44 eV, or 6% of its mean size.", "by_other_methods": {"about": "Enthalpy at 298 K, partly from measurement. The gases and the solid's free atoms are in each method, in Gaussians, with rev-vdW-DF2's vibrations. The atoms condense by their elements' measured enthalpies of sublimation (CRC Handbook, 2000), and a compound forms from its elements in rev-vdW-DF2. It has no spin–orbit coupling, whose lowering of a heavy atom would put deposition further downhill. No rate or simulation uses it. Against the tabulated enthalpies of 12 reductions of gaseous halides and oxides by H₂, the mean absolute error was 0.46 eV (20% of the mean size) in ωB97M-V, 0.55 (23%) in ωB97M(2) and 0.35 (15%) in CCSD(T). So ωB97M-V missed our pass mark (0.5 eV and 15%). On the 26 reactions by which the slabs' methods were checked, the mean absolute error was 0.72 eV (21% of the mean size) in ωB97M-V, 0.85 (25%) in ωB97M(2) and 0.32 (9.4%) in CCSD(T). On the 3 that burn ligands, the mean absolute error was 1.68 eV (2.7% of the mean size) in ωB97M-V, 1.68 (2.7%) in ωB97M(2) and 0.32 (2.1%) in CCSD(T) (on the 1 that gave a value). No scored case had Rh or Ir.", "enthalpy_at_25_°C_eV": {"CCSD(T)": -6.92, "ωB97M-V": -6.31, "ωB97M(2)": -6.04}}}, "doses": [{"dose": "IrF6", "sum": "IrF6(g) → Ir(s) + 6 F*", "steps": [{"step": "IrF6(g) → IrF6*", "rev-vdW-DF2": [-2.34, 0.0, 3.7, 3.6, 3.6], "r²SCAN+rVV10": [-2.91, 0.0, 3.7, 3.6, 3.6], "optB88-vdW": [-2.52, 0.0, 3.7, 3.6, 3.6], "RPBE": [-1.21, 0.0, 3.7, 3.6, 3.6]}, {"step": "IrF6* → IrF5* + F*", "rev-vdW-DF2": [-0.72, 0.17, 10.6, 10.9, 11.2], "r²SCAN+rVV10": [-0.82, 0.16, 10.8, 11.1, 11.3], "optB88-vdW": [-0.66, 0.18, 10.5, 10.8, 11.1], "RPBE": [-0.29, 0.47, 7.4, 8.3, 8.9], "bonds_at_the_saddle": "Ir–F 2.58 Å", "log10_prefactor": 12.4}, {"step": "IrF5* → IrF4* + F*", "note": "In DFT further bonds parted beyond its top.", "rev-vdW-DF2": [-0.33, 0.43, 8.4, 9.2, 9.8], "r²SCAN+rVV10": [-0.21, 0.5, 7.7, 8.6, 9.3], "optB88-vdW": [-0.36, 0.43, 8.4, 9.2, 9.8], "RPBE": [-0.42, 0.43, 8.4, 9.2, 9.8], "bonds_at_the_saddle": "Ir–F 2.54 Å", "log10_prefactor": 13.0}, {"step": "IrF4* → IrF3* + F*", "rev-vdW-DF2": [-0.56, 0.3, 9.2, 9.8, 10.1], "r²SCAN+rVV10": [-0.58, 0.27, 9.5, 10.0, 10.4], "optB88-vdW": [-0.51, 0.33, 8.9, 9.5, 9.9], "RPBE": [-0.63, 0.32, 8.9, 9.5, 9.9], "bonds_at_the_saddle": "Ir–F 2.14 Å", "log10_prefactor": 12.4}, {"step": "IrF3* → IrF2* + F*", "rev-vdW-DF2": [0.24, 0.56, 7.6, 8.6, 9.3], "r²SCAN+rVV10": [0.44, 0.71, 5.9, 7.2, 8.2], "optB88-vdW": [0.26, 0.57, 7.5, 8.5, 9.3], "RPBE": [0.02, 0.43, 9.0, 9.8, 10.3], "bonds_at_the_saddle": "Ir–F 2.69 Å", "log10_prefactor": 13.5}, {"step": "IrF2* → IrF* + F*", "rev-vdW-DF2": [-0.33, 0.14, 10.7, 10.9, 11.1], "r²SCAN+rVV10": [-0.38, 0.14, 10.7, 11.0, 11.2], "optB88-vdW": [-0.32, 0.13, 10.8, 11.0, 11.2], "RPBE": [-0.25, 0.22, 9.9, 10.3, 10.6], "bonds_at_the_saddle": "Ir–F 2.04 Å", "log10_prefactor": 12.2}, {"step": "IrF* → Ir* + F*", "rev-vdW-DF2": [1.38, 1.38, -1.9, 0.6, 2.4], "r²SCAN+rVV10": [1.44, 1.44, -2.5, 0.1, 2.0], "optB88-vdW": [1.34, 1.34, -1.3, 1.3, 2.9], "RPBE": [1.51, 1.51, -3.3, -0.6, 1.4], "bonds_at_the_saddle": "Ir–F 2.14 Å", "log10_prefactor": 12.8}, {"step": "Ir* → Ir(s)", "reaction_energy_eV": {"rev-vdW-DF2": -1.83, "r²SCAN+rVV10": -1.93, "optB88-vdW": -1.73, "RPBE": -1.72}}]}, {"dose": "NH3", "sum": "2 NH3(g) + 6 F* → N2(g) + 6 HF(g)", "steps": [{"step": "NH3(g) → NH3*", "times": "2", "rev-vdW-DF2": [-1.3, 0.0, 5.3, 5.2, 5.2], "r²SCAN+rVV10": [-1.48, 0.0, 5.3, 5.2, 5.2], "optB88-vdW": [-1.28, 0.0, 5.3, 5.2, 5.2], "RPBE": [-0.74, 0.0, 5.3, 5.2, 5.2]}, {"step": "NH3* + F* → NH2* + HF*", "times": "2", "rev-vdW-DF2": [0.38, 0.84, 5.1, 6.6, 7.6], "r²SCAN+rVV10": [0.49, 0.97, 3.8, 5.4, 6.6], "optB88-vdW": [0.44, 0.86, 5.0, 6.4, 7.5], "RPBE": [0.29, 0.76, 6.1, 7.3, 8.2], "bonds_at_the_saddle": "N–H 1.88 Å, H–F 0.96 Å", "log10_prefactor": 14.0}, {"step": "NH2* → NH* + H*", "times": "2", "rev-vdW-DF2": [-0.21, 1.04, 3.8, 5.5, 6.6], "r²SCAN+rVV10": [-0.25, 1.05, 3.7, 5.4, 6.6], "optB88-vdW": [-0.19, 1.1, 3.2, 5.0, 6.2], "RPBE": [-0.15, 1.13, 2.9, 4.7, 6.0], "bonds_at_the_saddle": "N–H 1.36 Å", "log10_prefactor": 14.6}, {"step": "NH* → H* + N*", "times": "2", "rev-vdW-DF2": [0.21, 1.19, 2.1, 4.1, 5.5], "r²SCAN+rVV10": [0.14, 1.21, 2.0, 4.0, 5.4], "optB88-vdW": [0.23, 1.24, 1.6, 3.7, 5.1], "RPBE": [0.23, 1.2, 2.1, 4.1, 5.5], "bonds_at_the_saddle": "N–H 1.41 Å", "log10_prefactor": 14.6}, {"step": "F* + H* → HF*", "times": "4", "rev-vdW-DF2": [0.08, 0.58, 7.2, 8.2, 8.9], "r²SCAN+rVV10": [0.24, 0.68, 6.2, 7.3, 8.1], "optB88-vdW": [0.11, 0.63, 6.7, 7.8, 8.5], "RPBE": [-0.15, 0.62, 6.9, 7.9, 8.6], "bonds_at_the_saddle": "F–H 1.31 Å", "log10_prefactor": 13.3}, {"step": "HF* → HF(g)", "times": "6", "rev-vdW-DF2": [0.17, 0.17, 11.9, 12.1, 12.2], "r²SCAN+rVV10": [0.22, 0.22, 11.3, 11.6, 11.7], "optB88-vdW": [0.19, 0.19, 11.7, 11.9, 12.0], "RPBE": [0.03, 0.03, 13.0, 13.1, 13.1], "log10_prefactor": 13.5}, {"step": "2 N* → N2*", "rev-vdW-DF2": [0.07, 2.52, -13.2, -8.5, -5.2], "r²SCAN+rVV10": [0.17, 2.74, -15.5, -10.4, -6.9], "optB88-vdW": [-0.08, 2.46, -12.5, -8.0, -4.8], "RPBE": [-0.38, 2.38, -11.7, -7.3, -4.2], "bonds_at_the_saddle": "N–N 1.79 Å", "log10_prefactor": 13.7}, {"step": "N2* → N2(g)", "rev-vdW-DF2": [0.62, 0.62, 9.5, 10.5, 11.2], "r²SCAN+rVV10": [0.77, 0.77, 8.0, 9.3, 10.1], "optB88-vdW": [0.6, 0.6, 9.8, 10.8, 11.4], "RPBE": [0.18, 0.18, 13.0, 13.1, 13.1], "log10_prefactor": 16.0}]}]}, "competing_reactions": {"fastest_steps_of_each_reactant_and_ligand": {"IrF6*": [{"step": "IrF6* → IrF5* + F*", "values": "as above"}, {"step": "IrF6* + H* → IrF5* + HF*", "note": "Its top is the highest of several saddles.", "rev-vdW-DF2": [-0.64, 0.9, 3.7, 5.2, 6.3], "r²SCAN+rVV10": [-0.58, 1.02, 2.3, 4.1, 5.4], "optB88-vdW": [-0.56, 0.95, 3.1, 4.7, 5.9], "RPBE": [-0.44, 1.21, 0.3, 2.5, 4.0], "bonds_at_the_saddle": "Ir–F 2.13 Å, F–H 1.30 Å", "log10_prefactor": 13.1}, {"step": "IrF6* → IrF6(g)", "rev-vdW-DF2": [2.34, 2.34, -8.3, -4.1, -1.2], "r²SCAN+rVV10": [2.91, 2.91, -14.4, -9.1, -5.5], "optB88-vdW": [2.52, 2.52, -10.2, -5.7, -2.6], "RPBE": [1.21, 1.21, 3.7, 5.8, 7.3], "log10_prefactor": 16.5}], "NH3*": [{"step": "NH3* + F* → NH2* + HF*", "values": "as above"}, {"step": "NH3* → NH3(g)", "rev-vdW-DF2": [1.3, 1.3, 2.8, 4.9, 6.5], "r²SCAN+rVV10": [1.48, 1.48, 0.9, 3.4, 5.2], "optB88-vdW": [1.28, 1.28, 3.1, 5.2, 6.7], "RPBE": [0.74, 0.74, 8.8, 9.9, 10.7], "log10_prefactor": 16.4}, {"step": "NH3* + NH* → 2 NH2*", "rev-vdW-DF2": [0.52, 1.02, 2.5, 4.2, 5.4], "r²SCAN+rVV10": [0.5, 1.08, 2.0, 3.7, 5.0], "optB88-vdW": [0.53, 1.02, 2.5, 4.2, 5.4], "RPBE": [0.59, 1.04, 2.4, 4.1, 5.3], "bonds_at_the_saddle": "N–H 1.23 Å, H–N 1.35 Å", "log10_prefactor": 13.2}, {"step": "NH3* → NH2* + H*", "rev-vdW-DF2": [0.3, 1.32, 0.7, 2.7, 4.2], "r²SCAN+rVV10": [0.25, 1.41, -0.3, 2.0, 3.6], "optB88-vdW": [0.33, 1.33, 0.5, 2.6, 4.1], "RPBE": [0.44, 1.38, 0.0, 2.2, 3.8], "bonds_at_the_saddle": "N–H 1.66 Å", "log10_prefactor": 14.3}], "H2*": [{"step": "H2* + F* → HF* + H*", "note": "Its lowest proposed path had no saddle. Any further barrier is the height of a pose on that path over the lowest one.", "rev-vdW-DF2": [-0.87, 0.0, 13.0, 13.1, 13.1], "r²SCAN+rVV10": [-0.95, 0.0, 13.0, 13.1, 13.1], "optB88-vdW": [-0.78, 0.0, 13.0, 13.1, 13.1], "RPBE": [-0.93, 0.02, 12.8, 12.9, 13.0], "log10_prefactor": 13.1}, {"step": "H2* → H2(g)", "rev-vdW-DF2": [0.05, 0.05, 11.1, 11.0, 11.0], "r²SCAN+rVV10": [0.06, 0.06, 11.0, 10.9, 10.9], "optB88-vdW": [0.06, 0.06, 11.0, 10.9, 10.9], "RPBE": [-0.02, 0.0, 11.8, 11.6, 11.5], "log10_prefactor": 11.4}, {"step": "H2* → 2 H*", "rev-vdW-DF2": [-0.96, 0.06, 10.7, 10.8, 10.9], "r²SCAN+rVV10": [-1.18, 0.0, 11.3, 11.3, 11.3], "optB88-vdW": [-0.88, 0.07, 10.6, 10.7, 10.8], "RPBE": [-0.77, 0.16, 9.6, 9.9, 10.1], "bonds_at_the_saddle": "H–H 0.76 Å", "log10_prefactor": 11.3}]}, "the_precursor_alone": {"about": "One dose and purge of the precursor on the clean face at 400 °C, in rev-vdW-DF2's simulation.", "gases_given_off_less_taken_up_per_nm2": {"IrF6(g)": -7.8, "IrF4(g)": 7.7, "IrF5(g)": 0.0058}, "left_on_each_nm2": {"F*": 16}, "one_of_its_routes": "IrF6(g) → IrF4(g) + 2 F*", "steps": [{"step": "IrF6(g) → IrF6*", "values": "as above"}, {"step": "IrF6* → IrF5* + F*", "values": "as above"}, {"step": "IrF5* → IrF4* + F*", "values": "as above"}, {"step": "IrF4* → IrF4(g)", "rev-vdW-DF2": [2.69, 2.69, -10.9, -6.0, -2.7], "r²SCAN+rVV10": [2.98, 2.98, -13.9, -8.6, -4.8], "optB88-vdW": [2.75, 2.75, -11.5, -6.6, -3.1], "RPBE": [1.31, 1.31, 3.8, 6.1, 7.7], "log10_prefactor": 17.6}]}, "by_thermodynamics": {"about": "Each reactant's most favourable overall reaction by itself or with the film, whatever its rate, among the calculated solids and this network's gases, by rev-vdW-DF2's free energy at 300 °C.", "IrF6": "none", "NH3": {"reaction": "NH3(g) → 3/2 H2(g) + 1/2 N2(g)", "electronic energy, and free energy at 200, 300 and 400 °C with each gas at 1 bar, in eV": {"rev-vdW-DF2": [0.84, -0.01, -0.12, -0.24], "r²SCAN+rVV10": [0.99, 0.14, 0.03, -0.09], "optB88-vdW": [0.77, -0.08, -0.19, -0.31], "RPBE": [0.8, -0.05, -0.16, -0.28]}, "agreement": "The functionals disagree on the sign at 300 °C, where they differ by up to 0.22 eV, or 176% of its mean size."}, "H2": "none"}, "decomposition_in_the_gas": {"method": "Single points in Gaussian bases in our DFT code, on PBE0-D3(BJ) structures, for the single steps that a search with the learned potential OrbMol-v2 found likeliest. Saddles have transition-state theory's rates, and bonds that break without one a ceiling, from rejoining at every collision. The rates are for 10 Pa of the vapour in 100 Pa of N2, and are forward ones alone, so less is lost where the products rejoin. Surfaces, chains and routes of several steps aren't counted, and can be far faster. Against 5 measured rates of silanes' and aluminium alkyls' eliminations at high pressure, the rates were off by a mean factor of 18.1 in ωB97M-V, 19.8 in PBE0-D3(BJ) and 86.0 in r²SCAN-D4. As free-energy barriers, in ωB97M-V, 8 differences between them of over 0.2 eV (0.68 on average) were 29% off, and 100% had the right sign. So ωB97M-V missed our pass mark (tenfold, with differences under 50% off and 85% right in sign). No transition metal's rate was checked, nor the slowing at low pressure. These rates aren't in the simulation.", "IrF6": {"fastest_at_400_°C": "IrF6 → IrF5 + F", "log10 of a ceiling on the calculated channels' forward rate per second at 200, 300 and 400 °C": {"ωB97M-V": [-12.5, -7.4, -4.0], "PBE0-D3(BJ)": [-14.9, -9.2, -5.4], "r²SCAN-D4": [-21.1, -14.2, -9.4], "ωB97M(2)": [-13.8, -8.3, -4.7], "CCSD(T)": [-13.4, -8.0, -4.5]}}, "NH3": {"fastest_at_400_°C": "NH3 → NH2 + H", "log10 of a ceiling on the calculated channels' forward rate per second at 200, 300 and 400 °C": {"ωB97M-V": [-38.2, -29.6, -23.6], "PBE0-D3(BJ)": [-36.8, -28.6, -22.7], "r²SCAN-D4": [-36.3, -28.1, -22.3], "ωB97M(2)": [-38.4, -29.8, -23.8], "CCSD(T)": [-37.9, -29.4, -23.5]}}, "H2": {"fastest_at_400_°C": "H2 → 2 H", "log10 of a ceiling on the calculated channels' forward rate per second at 200, 300 and 400 °C": {"ωB97M-V": [-39.8, -31.6, -25.8], "PBE0-D3(BJ)": [-38.0, -30.1, -24.5], "r²SCAN-D4": [-39.4, -31.3, -25.6], "ωB97M(2)": [-39.8, -31.6, -25.8], "CCSD(T)": [-40.2, -31.9, -26.1]}}}}, "simulated_growth": {"about": "Simulated every 25 °C. Growth is the metal's atoms a nm² in the last cycle, and counts from 0.15. It's unlimited, as in chemical vapour deposition, if it's over 30 or if a dose of the precursor by itself still deposits over a quarter as much after 200 to 1,900 s of it, on the shared steps, which lack any traps or routes that this cycle's add. That deposit may then still be changing, by tenfold or more. What one reactant deposits otherwise is named at about that share, and etching is a net loss of the metal. Such rates assume an endless supply of gas. Self-limited growth needn't be saturated, since the cycle may clear the residues that stop a reactant by itself. A window is where growth is self-limited, the metal's share of the deposit is within 9 at.% of the film's, the precursor doesn't go on depositing with its residues, and no foreign solid is named. One is named only if it's favoured at the end of every dose (in unlimited growth, of the precursor's), among the elements and the incomplete set of compounds, nearly all binary, that were calculated. The face also has to hold over one atom a nm² of each of its foreign elements, even if only in whole ligands, so a solid may be favoured within a window too. Of several, the one that gains most for each of its atoms is named, though another may be more stable. All four functionals put every checked deposition from a halide, a carbonyl or RuO4 too far uphill, by about half of its enthalpy's mean size, so a lack of growth, or etching, may be false even where they agree.", "doubt": "IrF4 leaves as fast as its vapour pressure in the model allows at 75 °C in r²SCAN+rVV10; 50 °C in optB88-vdW. That rate is an upper bound, and the pressure can be several powers of ten off, so any etching, onset or end of growth there is unsure. Up to 400 °C the film is etched as IrF4 in only some functionals (350 to 400 °C in RPBE), so that may be their error. Whether the film grows up to 400 °C in rev-vdW-DF2 is reversed if a metal atom can join or leave the film with one halogen, as at a kink.", "rev-vdW-DF2": {"outcomes": {"50 to 475 °C": "no growth of Ir", "500 to 650 °C": "self-limited growth"}, "°C": [100, 150, 200, 250, 300, 350, 400], "Ir in a cycle": [0, 0, 0, 0, 0, 0, 0.0092], "Ir from the precursor alone": [0, 0, 0, 0, 0, 0, 0], "at_400_°C_where_the_cycles_give_no_growth": {"left_on_each_nm2": {}, "most_limiting_step": "IrF* → Ir* + F*, in the dose and purge of IrF6. Its barrier on the bare face is 1.38 eV. Made ten times faster both ways, it raises the growth a few cycles later from 0.0092 to 0.07, the most of 22 tried that pile up no residue. Over the last 20 of 200 more cycles the mean growth is 0.07 with that haste, and 0.0092 without. It makes a bare adatom, which real growth may not need."}}, "r²SCAN+rVV10": {"outcomes": {"50 to 525 °C": "no growth of Ir", "550 to 650 °C": "self-limited growth"}, "°C": [100, 150, 200, 250, 300, 350, 400], "Ir in a cycle": [0, 0, 0, 0, 0, 0, 0], "Ir from the precursor alone": [0, 0, 0, 0, 0, 0, 0], "at_400_°C_where_the_cycles_give_no_growth": {"left_on_each_nm2": {}, "most_limiting_step": "IrF* → Ir* + F*, in the dose and purge of IrF6. Its barrier on the bare face is 1.44 eV. Made ten times faster both ways, it raises the growth a few cycles later from 0.0027 to 0.02, the most of 21 tried that pile up no residue. Over the last 20 of 200 more cycles the mean growth is 0.02 with that haste, and 0.0027 without. It makes a bare adatom, which real growth may not need."}}, "optB88-vdW": {"outcomes": {"50 to 450 °C": "no growth of Ir", "475 to 650 °C": "self-limited growth"}, "°C": [100, 150, 200, 250, 300, 350, 400], "Ir in a cycle": [0, 0, 0, 0, 0, 0, 0.029], "Ir from the precursor alone": [0, 0, 0, 0, 0, 0, 0], "at_400_°C_where_the_cycles_give_no_growth": {"left_on_each_nm2": {}, "most_limiting_step": "IrF* → Ir* + F*, in the dose and purge of IrF6. Its barrier on the bare face is 1.34 eV. Made ten times faster both ways, it raises the growth a few cycles later from 0.029 to 0.17, the most of 20 tried that pile up no residue. Over the last 20 of 200 more cycles the mean growth is 0.17 with that haste, and 0.029 without. It makes a bare adatom, which real growth may not need."}}, "RPBE": {"outcomes": {"50 to 325 °C": "no growth of Ir", "350 to 650 °C": "etching"}, "°C": [100, 150, 200, 250, 300, 350, 400], "Ir in a cycle": [0, 0, 0, -0.013, 0, -0.47, -4.3], "Ir from the precursor alone": [0, 0, 0, 0, 0, -0.47, -4.4], "at_325_°C_where_the_cycles_give_no_growth": {"left_on_each_nm2": {}}}, "rev-vdW-DF2, if every adsorbate crowds every other": {"50 to 475 °C": "no growth of Ir", "500 to 650 °C": "self-limited growth"}, "rev-vdW-DF2, if a metal atom can join or leave the film with one halogen, as at a kink": {"50 to 200 °C": "self-limited growth", "225 to 650 °C": "etching"}}, "one_simulated_cycle": {"about": "Cycle 3 of rev-vdW-DF2's simulation at 500 °C, on each nm². Only the largest amounts are given.", "doses": [{"dose": "IrF6", "gases_given_off_less_taken_up": {"IrF6(g)": -7.3, "IrF4(g)": 7.1, "IrF5(g)": 0.011, "F(g)": 0.0078}, "left_after_its_purge": {"F*": 16}}, {"dose": "NH3", "gases_given_off_less_taken_up": {"H2(g)": 280, "NH3(g)": -190, "N2(g)": 92, "HF(g)": 16}, "left_after_its_purge": {"N*": 3.5}}, {"dose": "H2", "gases_given_off_less_taken_up": {"H2(g)": -5.3, "NH3(g)": 3.5}, "left_after_its_purge": {}}]}, "simulated_window_up_to_400_°C": {"rev-vdW-DF2": "none", "r²SCAN+rVV10": "none", "optB88-vdW": "none", "RPBE": "none", "agreement": "No functional has one.", "rev-vdW-DF2, if every adsorbate crowds every other": "none", "rev-vdW-DF2, if a metal atom can join or leave the film with one halogen, as at a kink": "50 to 200 °C"}}